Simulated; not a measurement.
{"material": "amorphous SiO₂/largely crystalline HfO₂ with an oxide layer of 50% Ba and 50% Dy", "family": "dipole layers between amorphous silica and largely crystalline hafnia", "design": {"dopant": "Dy", "codopant": "Ba", "share": 50}, "added_cations_1e14_per_cm2": {"Ba": 3.63, "Dy": 3.63}, "method": "Learned potentials made this structure. NEP89 quenched the two films, and PET-MAD relaxed them, and then, with every mass set to 25 u, melted the middle of the stack at 5000 K, held it at 3200 K for 4.5 ps, cooled it to 1400 K in 9 ps and then to 100 K, and relaxed it. r²SCAN in our DFT code at 500 eV (PAW, Γ point, dipole correction) then relaxed it for up to 12 steps, towards 0.12 eV/Å. Atoms tagged 0 stayed where the potentials put them, and those tagged 2 moved as one body. The undoped stacks' and crystalline oxides' values were calculated beforehand in our DFT code, with the same PAW files. A threshold shift is the vacuum step of a blank, which is the same stack with a layer of HfO₂, less this stack's. The learned potential is poor for open 4f shells, so it melted Y in place of Dy, and only the DFT relaxation tells the two apart. There Dy is trivalent, with its 4f electrons held in the core, so their levels are left out of the gap.", "check_against_measurements": "This method missed its check: for six elements, differences between mean shifts were 0.32 V off, where 0.25 was allowed and predicting no change gives 0.44. That supports a large change's direction, and not its size. The other quantities are unchecked. No measured shift was compared for Ba. Measured with Dy alone, in other stacks: about −0.25 V from a 1 nm cap, of which an unknown share reached the interface (Van Elshocht et al., Journal of Vacuum Science and Technology B 27, 209, 2009).", "limits": "There is no silicon channel, gate metal or fixed charge, and the layer was put at the interface by hand. The potentials have no explicit long-range electrostatics. PET-MAD's energies favour large dipoles more than r²SCAN's do, so it probably exaggerates differences between layers. The slab's free faces can set its gap. The melt's height is fixed by an assumed volume for each oxide, which the added thickness mostly repeats.", "note": "This is one small glass. Its step scatters from glass to glass by 0.6 to 1.2 V, depending on the layer, so only the mean of many is a prediction. A state's shares are as our DFT code divides it among the atoms, and another division would give other shares.", "caution": "Some of these results are doubtful; see the notes after them.", "zero_of_the_shifts": "The blank only adds HfO₂ to HfO₂, which should shift nothing, yet its vacuum step lies 0.26 ± 0.05 V from that of the stack with no layer, for an unknown cause. So the zero of these shifts is unsure by about that much, and those from the blank were mostly more negative than the measured ones.", "threshold_shift_of_all_cells_V": {"mean": -0.98, "standard_error": 0.08, "cells": 128, "mean_from_the_stack_with_no_layer": -0.715}, "r2SCAN": {"vacuum_step_hafnia_less_silica_eV": -0.079, "slab_gap_eV": 3.948, "highest_filled_state_shares": {"Si": 0.0, "O": 0.95, "Hf": 0.04, "Ba": 0.0, "Dy": 0.0}, "lowest_empty_state_shares": {"Si": 0.21, "O": 0.64, "Hf": 0.02, "Ba": 0.1, "Dy": 0.03}, "threshold_shift_V": -1.762, "largest_force_left_eV_per_angstrom": 0.104, "dopants": {"Ba": {"effective_coordination_number": 5.79, "oxygen_bond_angstrom": 2.746, "share_of_its_oxygens_on_Si": 0.6, "share_of_its_oxygens_on_Hf": 0.45}, "Dy": {"effective_coordination_number": 5.9, "oxygen_bond_angstrom": 2.277, "share_of_its_oxygens_on_Si": 0.27, "share_of_its_oxygens_on_Hf": 0.77}}, "Si_O_Si_bridges": 43, "oxygens_on_one_Si": 10, "O_O_bonds": 0}, "structure_from_the_learned_potentials": {"cell_angstrom": [10.5, 10.5, 30.0], "elements": "Si O O O O Si Si O O O Si O Si O O Si Si O Si Si O O O O O O O Si O O Si O O O O O O O Si O Si Si O O Si O Si O O O O Si O O O O Si O O O Si O O Si O O Si O O Si Si Si O O O O Hf O O Hf Hf O O O O O Hf O O O O O Hf O O O Hf O O O O O O Hf O O Hf Hf Hf O O O O O Hf O O Hf Hf Hf O O Hf O O Hf O O O O Hf Hf O O Hf O Hf O Hf Hf O Hf Hf O Ba Dy O O O O Ba O Ba O O Ba O Dy Dy O O Dy", "tags": "111110100100100011010101010011010011110010011010100100100001111001011011112111211211121112121122212211112122121221111112222221212122112222122222111111111111111111", "positions_angstrom": [[6.152, 3.48, 12.103], [6.798, 3.856, 13.508], [5.27, 7.28, 12.148], [8.692, 9.608, 14.772], [5.699, 4.841, 11.262], [1.683, 9.349, 6.204], [9.067, 7.086, 9.736], [3.358, 4.165, 8.8], [4.925, 0.256, 5.962], [7.126, 8.894, 12.76], [9.61, 0.079, 6.388], [5.833, 0.377, 8.428], [3.22, 2.397, 11.89], [0.012, 7.313, 9.08], [5.95, 8.423, 5.632], [5.747, 9.278, 8.698], [8.445, 2.116, 10.378], [1.996, 3.484, 12.36], [7.364, 8.308, 6.476], [3.618, 0.058, 13.728], [2.105, 6.207, 8.047], [2.47, 6.412, 16.148], [8.967, 1.576, 6.21], [0.474, 4.379, 16.735], [4.511, 8.769, 7.753], [5.716, 9.067, 10.319], [7.072, 8.589, 8.06], [4.584, 9.181, 6.159], [9.606, 2.869, 11.146], [9.145, 7.298, 13.656], [1.116, 0.447, 8.509], [4.668, 2.813, 12.404], [8.209, 4.13, 6.9], [3.106, 8.949, 5.481], [10.469, 6.994, 16.513], [3.379, 5.606, 12.47], [8.705, 8.66, 9.906], [4.424, 0.942, 14.797], [8.014, 2.541, 7.132], [8.266, 6.064, 8.801], [7.918, 8.338, 14.107], [0.682, 6.831, 7.676], [0.907, 7.991, 6.597], [10.374, 8.774, 11.849], [5.7, 8.828, 11.952], [1.533, 2.036, 8.494], [9.809, 9.679, 10.519], [8.243, 2.182, 8.704], [1.561, 5.232, 10.49], [2.145, 10.183, 7.516], [6.48, 2.259, 6.725], [10.078, 7.204, 12.361], [10.131, 0.107, 7.946], [10.202, 5.732, 7.02], [2.461, 9.644, 14.385], [7.892, 6.78, 6.307], [8.597, 5.654, 7.251], [3.987, 2.076, 7.534], [8.492, 9.428, 6.069], [9.227, 6.452, 11.204], [1.876, 5.114, 12.074], [3.882, 6.367, 10.04], [6.988, 2.493, 11.079], [5.31, 1.259, 7.166], [0.48, 10.253, 5.51], [3.294, 2.093, 10.293], [3.064, 2.584, 8.732], [0.79, 10.28, 10.0], [7.116, 7.437, 15.168], [2.675, 5.5, 9.367], [4.614, 6.008, 11.449], [1.111, 5.879, 16.887], [7.085, 0.007, 17.016], [0.108, 8.121, 20.543], [1.941, 9.325, 22.705], [1.913, 3.276, 18.974], [7.195, 9.492, 19.053], [7.341, 4.858, 16.923], [8.939, 9.325, 22.704], [3.463, 9.726, 19.084], [8.948, 6.986, 20.45], [3.691, 8.999, 24.518], [6.339, 7.797, 18.339], [8.94, 8.398, 18.652], [0.141, 0.275, 20.84], [1.937, 1.352, 22.504], [0.106, 4.295, 19.186], [4.003, 8.067, 20.084], [7.21, 8.074, 20.66], [5.44, 4.073, 22.704], [8.943, 5.692, 18.859], [8.941, 4.077, 22.707], [5.554, 6.783, 20.215], [3.88, 3.279, 16.988], [3.69, 1.306, 24.458], [0.189, 6.558, 24.469], [3.692, 10.438, 22.987], [7.191, 5.452, 20.73], [7.19, 6.557, 24.463], [1.941, 4.077, 22.702], [8.986, 3.093, 18.752], [7.247, 0.23, 20.796], [3.581, 0.247, 20.878], [5.58, 1.578, 20.431], [0.193, 3.747, 24.517], [5.369, 0.115, 18.985], [5.44, 7.853, 24.094], [0.189, 10.44, 22.988], [7.258, 4.231, 18.96], [7.189, 3.747, 24.519], [1.818, 0.561, 18.934], [0.189, 9.001, 24.517], [8.938, 1.353, 22.507], [3.842, 2.69, 20.488], [3.924, 3.958, 18.923], [3.747, 5.446, 20.703], [5.402, 5.352, 18.728], [8.949, 1.686, 20.38], [0.152, 9.596, 19.12], [8.939, 7.853, 24.094], [8.941, 6.604, 22.51], [3.692, 6.557, 24.466], [5.44, 2.601, 24.093], [5.438, 1.352, 22.507], [0.19, 1.307, 24.46], [1.927, 1.795, 20.488], [7.188, 8.998, 24.518], [3.572, 10.06, 17.089], [5.438, 6.6, 22.51], [0.238, 9.992, 16.937], [8.94, 2.602, 24.093], [1.939, 7.854, 24.098], [9.589, 1.823, 15.398], [7.238, 2.786, 20.616], [0.19, 5.192, 22.995], [5.441, 9.323, 22.702], [3.691, 5.191, 22.993], [7.191, 1.306, 24.465], [8.974, 0.262, 16.381], [7.191, 5.189, 22.992], [1.939, 6.604, 22.513], [1.94, 2.602, 24.09], [7.191, 10.44, 22.991], [3.69, 3.748, 24.518], [10.481, 1.242, 12.898], [5.157, 1.093, 16.828], [2.724, 1.087, 12.714], [5.702, 2.748, 18.669], [1.469, 5.802, 18.511], [0.121, 5.476, 20.844], [1.676, 2.023, 16.608], [8.987, 0.409, 18.749], [8.859, 4.308, 14.903], [4.622, 9.78, 12.676], [0.781, 6.119, 12.777], [4.985, 5.305, 15.586], [1.854, 8.512, 18.586], [8.143, 6.953, 17.116], [2.023, 6.93, 20.307], [0.139, 2.817, 20.677], [8.866, 0.482, 10.814], [1.897, 8.648, 16.239]]}, "structure_after_r2SCAN": {"cell_angstrom": [10.5, 10.5, 30.0], "elements": "Si O O O O Si Si O O O Si O Si O O Si Si O Si Si O O O O O O O Si O O Si O O O O O O O Si O Si Si O O Si O Si O O O O Si O O O O Si O O O Si O O Si O O Si O O Si Si Si O O O O Hf O O Hf Hf O O O O O Hf O O O O O Hf O O O Hf O O O O O O Hf O O Hf Hf Hf O O O O O Hf O O Hf Hf Hf O O Hf O O Hf O O O O Hf Hf O O Hf O Hf O Hf Hf O Hf Hf O Ba Dy O O O O Ba O Ba O O Ba O Dy Dy O O Dy", "tags": "111110100100100011010101010011010011110010011010100100100001111001011011112111211211121112121122212211112122121221111112222221212122112222122222111111111111111111", "positions_angstrom": [[6.182, 3.556, 12.031], [6.818, 3.996, 13.415], [5.325, 7.287, 12.132], [8.818, 9.751, 14.541], [5.715, 4.885, 11.148], [1.683, 9.349, 6.204], [9.07, 7.077, 9.741], [3.358, 4.165, 8.8], [4.925, 0.256, 5.962], [7.195, 8.976, 12.599], [9.61, 0.079, 6.388], [5.833, 0.377, 8.428], [3.258, 2.463, 11.847], [0.012, 7.313, 9.08], [5.95, 8.423, 5.632], [5.747, 9.278, 8.698], [8.473, 2.12, 10.369], [2.033, 3.529, 12.344], [7.364, 8.308, 6.476], [3.664, 0.118, 13.592], [2.105, 6.207, 8.047], [2.616, 6.559, 15.85], [8.967, 1.576, 6.21], [0.622, 4.533, 16.387], [4.511, 8.769, 7.753], [5.703, 9.034, 10.281], [7.072, 8.589, 8.06], [4.584, 9.181, 6.159], [9.663, 2.848, 11.112], [9.129, 7.34, 13.614], [1.116, 0.447, 8.509], [4.701, 2.897, 12.337], [8.209, 4.13, 6.9], [3.106, 8.949, 5.481], [10.624, 7.156, 16.248], [3.406, 5.654, 12.426], [8.698, 8.646, 9.902], [4.48, 1.044, 14.594], [8.014, 2.541, 7.132], [8.266, 6.064, 8.801], [7.961, 8.492, 13.974], [0.682, 6.831, 7.676], [0.907, 7.991, 6.597], [10.387, 8.773, 11.811], [5.733, 8.838, 11.9], [1.533, 2.036, 8.494], [9.797, 9.677, 10.496], [8.243, 2.182, 8.704], [1.561, 5.26, 10.489], [2.145, 10.183, 7.516], [6.48, 2.259, 6.725], [10.093, 7.22, 12.346], [10.131, 0.107, 7.946], [10.202, 5.732, 7.02], [2.471, 9.727, 14.187], [7.892, 6.78, 6.307], [8.597, 5.654, 7.251], [3.987, 2.076, 7.534], [8.492, 9.428, 6.069], [9.251, 6.435, 11.2], [1.901, 5.152, 12.07], [3.877, 6.401, 10.004], [7.023, 2.537, 11.052], [5.31, 1.259, 7.166], [0.48, 10.253, 5.51], [3.329, 2.1, 10.266], [3.064, 2.584, 8.732], [0.789, 10.269, 9.987], [7.076, 7.696, 15.033], [2.675, 5.5, 9.367], [4.637, 6.047, 11.398], [1.258, 6.02, 16.577], [7.196, 0.163, 16.74], [0.232, 8.329, 20.258], [2.076, 9.549, 22.397], [2.041, 3.456, 18.667], [7.31, 9.67, 18.779], [7.532, 5.054, 16.628], [9.074, 9.549, 22.396], [3.602, 9.914, 18.824], [9.079, 7.192, 20.156], [3.826, 9.223, 24.21], [6.492, 7.957, 18.071], [9.068, 8.606, 18.356], [0.272, 0.495, 20.535], [2.072, 1.577, 22.196], [0.239, 4.483, 18.899], [4.147, 8.26, 19.804], [7.338, 8.282, 20.382], [5.575, 4.298, 22.396], [9.084, 5.888, 18.57], [9.076, 4.301, 22.399], [5.684, 6.967, 19.905], [4.014, 3.439, 16.699], [3.825, 1.53, 24.15], [0.324, 6.782, 24.16], [3.827, 10.662, 22.679], [7.321, 5.66, 20.413], [7.325, 6.781, 24.155], [2.076, 4.301, 22.394], [9.119, 3.287, 18.449], [7.394, 0.445, 20.485], [3.706, 0.463, 20.578], [5.726, 1.795, 20.133], [0.328, 3.971, 24.209], [5.501, 0.306, 18.705], [5.575, 8.077, 23.786], [0.324, 10.664, 22.68], [7.391, 4.43, 18.659], [7.324, 3.972, 24.211], [1.949, 0.748, 18.635], [0.324, 9.225, 24.209], [9.073, 1.578, 22.199], [3.983, 2.892, 20.177], [4.049, 4.149, 18.611], [3.891, 5.646, 20.382], [5.53, 5.537, 18.391], [9.083, 1.895, 20.08], [0.291, 9.791, 18.85], [9.074, 8.078, 23.786], [9.076, 6.829, 22.202], [3.826, 6.781, 24.158], [5.574, 2.826, 23.785], [5.573, 1.576, 22.199], [0.325, 1.531, 24.152], [2.061, 1.996, 20.184], [7.323, 9.222, 24.21], [3.709, 10.215, 16.836], [5.573, 6.824, 22.202], [0.369, 10.129, 16.666], [9.075, 2.826, 23.785], [2.074, 8.078, 23.79], [9.719, 1.951, 15.175], [7.376, 3.0, 20.32], [0.325, 5.416, 22.687], [5.576, 9.548, 22.394], [3.826, 5.415, 22.684], [7.326, 1.53, 24.156], [9.102, 0.418, 16.185], [7.326, 5.413, 22.684], [2.074, 6.829, 22.205], [2.075, 2.826, 23.782], [7.326, 10.664, 22.682], [3.825, 3.972, 24.21], [10.572, 1.135, 12.845], [5.29, 1.269, 16.583], [2.761, 1.132, 12.598], [5.853, 2.939, 18.361], [1.62, 5.957, 18.198], [0.266, 5.692, 20.534], [1.839, 2.16, 16.317], [9.13, 0.613, 18.434], [9.024, 4.396, 14.634], [4.657, 9.802, 12.577], [0.794, 6.14, 12.778], [5.185, 5.559, 15.388], [1.993, 8.692, 18.351], [8.332, 7.134, 16.839], [2.154, 7.112, 20.007], [0.27, 3.031, 20.38], [8.86, 0.481, 10.767], [2.03, 8.765, 16.06]]}, "notes_on_the_results": {"known_limit": "Where our DFT code holds a lanthanide's 4f shell in the core, it uses pslibrary's PAW files with an added f projector. That projector was set by agreement with VASP, so a repeat in VASP isn't wholly independent. "}, "run_times": ["melt and quench of 2 cells with the learned potential PET-MAD, 64 runs (162 atoms): 2,044 to 5,319 s each on 4 vCPUs (AMD EPYC, Intel Xeon).", "r²SCAN relaxation in our DFT code, 128 runs (162 atoms): 120 to 1,355 s each on 16 vCPUs (AMD EPYC, Intel Xeon).", "HSE06 single point in our DFT code, 4 runs (162 atoms): 487 to 841 s each on 16 vCPUs (AMD EPYC)."]}